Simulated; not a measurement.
{"formula": "BaZrO3", "space_group": "I4/mcm", "property": "refractive index and optical absorption", "method": {"name": "r²SCAN by independent particles, moved to HSE06's gap, without excitons, local fields, phonons or spin–orbit coupling", "program": "dft", "known_error": "In our tests on 54 crystals with direct gaps over 1.2 eV, it missed the refractive index measured below the gap by 3% on average, while Abbe numbers were about a quarter too high, and absorption near the edge was often only half the measured."}, "notes": ["The remaining notes are on the crystal's structure and ground state.", "The gap in r²SCAN is typically 20 to 30% too narrow, by our tests."], "values": {"refractive_index_at_long_wavelengths": 2.04, "electronic_permittivity": 4.16, "refractive_index_at_589_nm": 2.08, "birefringence_at_long_wavelengths": 0.001, "birefringence_at_589_nm": 0.001, "abbe_number": 36, "onset_of_direct_absorption_at_1_per_μm_eV": 4.96, "onset_above_band_gap_eV": 0.26, "onset_of_direct_absorption_at_10_per_μm_eV": 5.5, "direct_absorption_at_589_nm_per_μm": 0, "efficiency_of_an_ideal_solar_cell_0.5_μm_thick_by_direct_absorption_percent": 0.0}, "measured": ["The measured optical gap is 4.76 eV, assuming an indirect gap, at an unstated temperature, from a Tauc plot of transmission, on a single crystal, for the crystal whose published structure has space group Pm-3m (Xin et al., CrystEngComm, 2019).", "A measured optical gap includes the effect of vibrations, which usually narrow it, by as much as 1 eV in the widest gaps. The exciton's binding lowers it too, and only some calculations include that. It can lie above a calculated one where the gap is indirect or forbidden, or where it is read from a Tauc plot, which depends on the kind of transition that is assumed.", "Measured on BaZrO3 (Pm-3m): electronic permittivity 4."], "structure": {"cell": {"a": 5.945, "c": 8.412}, "sites": [["Ba", "4b", 0, 0.5, 0.25], ["Zr", "4c", 0, 0, 0], ["O", "4a", 0, 0, 0.25], ["O", "8h", 0.2428, 0.7428, 0]], "relaxed_in": "r²SCAN", "starting_structure": "a calculated one from the Materials Project"}, "ground_state": {"method": "r²SCAN", "program": "dft", "energy_above_hull_meV_per_atom": 0, "magnetic_order": "none"}, "notes_on_the_results": {"notes": ["Every transition is moved up by 0.96 eV, which makes the least direct gap 4.70 eV, as in HSE06. That is also its band gap.", "The transition across r²SCAN's least direct gap, at Γ, is forbidden or nearly so: its Kane energy 2|p|²/m is under 0.01 eV. The first transition at that point whose mean Kane energy is 1 eV or more lies 0.22 eV higher.", "Up to 12 eV, the mean ε₂, smoothed, has peaks of 8.0 at 7.8 eV, 7.6 at 9.5 eV and 6.7 at 10.9 eV.", "The onsets share the error of HSE06's gap. In our tests on crystals other than halides to which it gave 4 to 6 eV, HSE06 missed 14 measured band gaps by 0.4 eV on average, nearly always too narrow, and 28 edges of absorption by as much, either way."]}, "run_times": {"this_property": ["HSE06 single point (10 atoms, 75 k-points): 13 s on 16 vCPUs (AMD EPYC).", "r²SCAN single point with independent-particle optics, 2 runs (10 atoms, 5×5×5 k-mesh): 17 s (1 k-point for the optics, 39 empty bands) and 2.5 min (52 empty bands) on 4 vCPUs.", "Together these used 15 vCPU-minutes."]}}